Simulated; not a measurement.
{"formula": "Rb2W3O9(TeO3)", "space_group": "P31c", "property": "orbital make-up of the electronic states", "method": {"name": "r²SCAN, with Löwdin's projections of the states", "program": "our DFT code", "known_error": "In our tests on 61 crystals, our DFT code and VASP agreed within 0.05 eV on a centre and 1 point on a share nine times in ten, but another choice of orbitals often changes a share by 10 to 60% of itself, and typically moves a centre by 0.1 eV, or by 0.3 for an early metal's d and 0.7 for a metal's p."}, "notes": ["Our DFT code projects the states on free atoms' orbitals, made orthogonal by Löwdin's method, and our own script averages over energy, so counts and shares are approximate.", "A shell's centre is the mean energy of the middle 80% of its filled states, over all its element's atoms, and its marks are the means around their 10% and 90% points. Its count includes its share of the bonds, so a formally empty shell has one too.", "What a shell has below the lowest energy that is counted, as in the 2s bands of N, O and F, is left out, so its count can be short.", "Energies are from the valence-band top, and states are counted down to −12 eV, or −17 for Rb 4p and Te 5s. A shell may have gaps between its marks, so its centre is a mean and needn't be a level. Weight in a distant band can pull a mark far out, and the centre too.", "The shares of the highest filled and the lowest empty state are means over any states that are degenerate with them. Those within 0.3 eV can differ, since a flatter band nearby can outweigh that state.", "The rest of the states lies in shells that aren't named, such as most elements' outer s, or in no orbital, as between the atoms. Most metals' empty p shells aren't projected on, so their neighbours' counts and shares take in part of that weight.", "These states are calculated without spin–orbit coupling, which would split Rb 4p, Te 5p and W 5d.", "The remaining notes are on the crystal's structure and ground state.", "In a wide-gap oxide of Ti, V, Nb, Ta, Mo or W, the gap in r²SCAN is typically 0 to 15% below the measured edge of absorption, by our tests.", "With spin–orbit coupling a gap in r²SCAN is usually too narrow, so it needn't be nearer the real one than the gap without."], "caution": "The crystal's structure or ground state is in some doubt; see the notes after the results.", "structure": {"cell": {"a": 7.315, "c": 12.216}, "sites": [["Rb", "2b", "1/3", "2/3", 0], ["Rb", "2b", "1/3", "2/3", 0.3826], ["W", "6c", 0.1452, 0.339, 0.7137], ["Te", "2a", 0, 0, 0.4549], ["O", "6c", 0.0881, 0.5487, 0.7534], ["O", "6c", 0.1273, 0.248, 0.2033], ["O", "6c", 0.1322, 0.2616, 0.8811], ["O", "6c", 0.1941, 0.3932, 0.5743]], "relaxed_in": "r²SCAN", "starting_structure": "a measured one from the Crystallography Open Database"}, "values": {"filled_shells": {"Rb 4p": {"electrons_per_atom": 6.0, "centre_eV": -8.67, "lower_mark_eV": -9.0, "upper_mark_eV": -8.4}, "W 5d": {"electrons_per_atom": 3.1, "centre_eV": -4.21, "lower_mark_eV": -6.0, "upper_mark_eV": -2.3}, "Te 5s": {"electrons_per_atom": 1.3, "centre_eV": -7.27, "lower_mark_eV": -9.3, "upper_mark_eV": -0.2}, "Te 5p": {"electrons_per_atom": 1.9, "centre_eV": -3.6, "lower_mark_eV": -5.3, "upper_mark_eV": -0.7}, "O 2p": {"electrons_per_atom": 4.9, "centre_eV": -2.43, "lower_mark_eV": -5.3, "upper_mark_eV": -0.6}}, "shares_within_0.3_eV_of_the_valence_band_top_percent": {"O 2p": 76, "Te 5s": 10, "Te 5p": 9, "W 5d": 2, "the rest": 3}, "shares_within_0.3_eV_of_the_conduction_band_bottom_percent": {"W 5d": 69, "O 2p": 26, "the rest": 4}, "shares_of_the_highest_filled_state_percent": {"O 2p": 77, "Te 5s": 10, "Te 5p": 9, "W 5d": 2, "the rest": 3}, "shares_of_the_lowest_empty_state_percent": {"W 5d": 71, "O 2p": 24, "the rest": 5}}, "ground_state": {"method": "r²SCAN", "program": "our DFT code", "energy_above_hull_meV_per_atom": 0, "magnetic_order": "none"}, "notes_on_the_results": {"notes": ["The highest energy at which Rb 4p holds most of the states is −8.41 eV, and the next band begins 1.85 eV above that.", "The remaining notes are on the crystal's structure and ground state.", "The crystal's relaxation moved far from the starting structure.", "The ground state's band edges weren't searched for again with spin–orbit coupling, so its gap with that may be too wide."]}, "run_times": {"this_property": ["Our DFT code, r²SCAN single point with density of states (36 atoms, 48 k-points, 405-point k-mesh for the density of states): 96 s on 16 vCPUs (AMD EPYC)."]}}